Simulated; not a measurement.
{"formula": "Mn2Mo3O8", "space_group": "P6_3mc", "property": "Raman spectrum", "method": {"name": "harmonic modes at Γ, from force constants by displacements in r²SCAN+U, and Born charges and Raman tensors by perturbation theory in PBEsol, with Placzek's formula for a powder's areas at 532 nm and 300 K, off resonance", "program": "The DFT code, with our own scripts for the modes, their symmetries and their areas", "known_error": "In our tests on 11 magnets with a gap, ten of them with a U, half of 62 measured Raman lines were met within 1.2%, and nine in ten within 3.8%."}, "notes": ["Strongest means of largest area. Widths aren't calculated, and a narrow line may stand taller.", "At third order the DFT code takes a magnet only in a GGA without a U, whose gap is usually far too narrow, and the response may then be several times too large. So the lines' areas, the permittivity and any longitudinal frequency are unsettled, and nothing that rests on them counts as a value.", "Only a few kinds of bond are examined in naming a mode's motion, so it may also stretch others.", "Polar modes are given at their transverse frequencies, with only the Raman area that is scattered within about 15 cm⁻¹ of those. Their longitudinal and oblique waves scatter at other frequencies, and are left out of the lines, the total and the shares.", "Scattering by magnons is left out.", "The remaining notes are on the crystal's structure and ground state.", "A U works against bonds between atoms of Mo or W, and favours moments in their place. There are such bonds in this crystal, whose energy above the hull may therefore be much too high, unless the competing phases have them too.", "In our tests on oxides, the gap in r²SCAN with a U missed measured ones by 0.5 eV on average, and was about as often too wide as too narrow.", "r²SCAN+U can choose the wrong magnetic order, or give one to a crystal that really has none."], "caution": "Some of these results are doubtful; see the notes after them.", "structure": {"cell": {"a": 5.799, "c": 10.303}, "sites": [["Mn", "2b", "1/3", "2/3", 0], ["Mn", "2b", "1/3", "2/3", 0.4381], ["Mo", "6c", 0.1453, 0.8547, 0.7021], ["O", "2a", 0, 0, 0.0637], ["O", "2b", "1/3", "2/3", 0.8031], ["O", "6c", 0.1644, 0.8356, 0.3159], ["O", "6c", 0.4876, 0.5124, 0.5929]], "relaxed_in": "r²SCAN+U (U = 1.7 eV on Mn and 2.7 eV on Mo)", "starting_structure": "a measured one from the Crystallography Open Database"}, "values": {"lines_allowed_by_symmetry": 34, "strongest_line_cm-1": null, "strongest_line_percent_of_area": null, "strongest_line_efficiency_1e-9_per_cm_per_sr": null, "total_efficiency_1e-9_per_cm_per_sr": null, "lines": [{"frequency_cm-1": 62, "symmetry": "E2", "area_percent_of_strongest": null, "kinetic_energy_and_motion": "Mo 68%, O 23%"}, {"frequency_cm-1": 141, "symmetry": "E2", "area_percent_of_strongest": null, "kinetic_energy_and_motion": "Mn 89%"}, {"frequency_cm-1": 160, "symmetry": "E1", "area_percent_of_strongest": null, "kinetic_energy_and_motion": "Mn 64%, Mo 29%"}, {"frequency_cm-1": 181, "symmetry": "E2", "area_percent_of_strongest": null, "kinetic_energy_and_motion": "Mn 52%, Mo 37%"}, {"frequency_cm-1": 184, "symmetry": "E1", "area_percent_of_strongest": null, "kinetic_energy_and_motion": "Mn 64%, Mo 22%"}, {"frequency_cm-1": 200, "symmetry": "A1", "area_percent_of_strongest": null, "kinetic_energy_and_motion": "Mn 94%"}, {"frequency_cm-1": 211, "symmetry": "E2", "area_percent_of_strongest": null, "kinetic_energy_and_motion": "Mo 50%, Mn 29%, O 21%"}, {"frequency_cm-1": 215, "symmetry": "E1", "area_percent_of_strongest": null, "kinetic_energy_and_motion": "Mo 57%, Mn 32%"}, {"frequency_cm-1": 248, "symmetry": "A1", "area_percent_of_strongest": null, "kinetic_energy_and_motion": "Mn 71%, O 19%"}, {"frequency_cm-1": 260, "symmetry": "E2", "area_percent_of_strongest": null, "kinetic_energy_and_motion": "O 76%, Mo 23%"}, {"frequency_cm-1": 268, "symmetry": "E1", "area_percent_of_strongest": null, "kinetic_energy_and_motion": "O 81%"}, {"frequency_cm-1": 298, "symmetry": "E1", "area_percent_of_strongest": null, "kinetic_energy_and_motion": "O 91%; stretches Mn–O"}, {"frequency_cm-1": 312, "symmetry": "E2", "area_percent_of_strongest": null, "kinetic_energy_and_motion": "O 89%; stretches Mn–O"}, {"frequency_cm-1": 338, "symmetry": "E1", "area_percent_of_strongest": null, "kinetic_energy_and_motion": "Mo 84%"}, {"frequency_cm-1": 346, "symmetry": "E2", "area_percent_of_strongest": null, "kinetic_energy_and_motion": "Mo 77%"}, {"frequency_cm-1": 371, "symmetry": "A1", "area_percent_of_strongest": null, "kinetic_energy_and_motion": "O 73%, Mo 23%"}, {"frequency_cm-1": 422, "symmetry": "E2", "area_percent_of_strongest": null, "kinetic_energy_and_motion": "O 87%; stretches Mo–O"}, {"frequency_cm-1": 426, "symmetry": "E1", "area_percent_of_strongest": null, "kinetic_energy_and_motion": "O 88%; stretches Mo–O"}, {"frequency_cm-1": 431, "symmetry": "E1", "area_percent_of_strongest": null, "kinetic_energy_and_motion": "O 97%; stretches Mo–O"}, {"frequency_cm-1": 435, "symmetry": "E2", "area_percent_of_strongest": null, "kinetic_energy_and_motion": "O 98%; stretches Mo–O"}, {"frequency_cm-1": 446, "symmetry": "A1", "area_percent_of_strongest": null, "kinetic_energy_and_motion": "O 96%; stretches Mn–O"}, {"frequency_cm-1": 456, "symmetry": "A1", "area_percent_of_strongest": null, "kinetic_energy_and_motion": "Mo 89%"}, {"frequency_cm-1": 463, "symmetry": "E2", "area_percent_of_strongest": null, "kinetic_energy_and_motion": "O 98%; stretches Mo–O"}, {"frequency_cm-1": 463, "symmetry": "E1", "area_percent_of_strongest": null, "kinetic_energy_and_motion": "O 98%; stretches Mo–O"}, {"frequency_cm-1": 505, "symmetry": "E1", "area_percent_of_strongest": null, "kinetic_energy_and_motion": "O 90%; stretches Mo–O"}, {"frequency_cm-1": 507, "symmetry": "E2", "area_percent_of_strongest": null, "kinetic_energy_and_motion": "O 91%; stretches Mo–O"}, {"frequency_cm-1": 531, "symmetry": "A1", "area_percent_of_strongest": null, "kinetic_energy_and_motion": "O 92%; stretches Mn–O"}, {"frequency_cm-1": 543, "symmetry": "E2", "area_percent_of_strongest": null, "kinetic_energy_and_motion": "O 96%; stretches Mo–O and Mn–O"}, {"frequency_cm-1": 547, "symmetry": "E1", "area_percent_of_strongest": null, "kinetic_energy_and_motion": "O 97%; stretches Mo–O and Mn–O"}, {"frequency_cm-1": 630, "symmetry": "A1", "area_percent_of_strongest": null, "kinetic_energy_and_motion": "O 99%; stretches Mn–O and Mo–O"}, {"frequency_cm-1": 722, "symmetry": "A1", "area_percent_of_strongest": null, "kinetic_energy_and_motion": "O 92%; stretches Mo–O"}, {"frequency_cm-1": 726, "symmetry": "E1", "area_percent_of_strongest": null, "kinetic_energy_and_motion": "O 91%; stretches Mo–O and Mn–O"}, {"frequency_cm-1": 731, "symmetry": "E2", "area_percent_of_strongest": null, "kinetic_energy_and_motion": "O 91%; stretches Mo–O"}, {"frequency_cm-1": 785, "symmetry": "A1", "area_percent_of_strongest": null, "kinetic_energy_and_motion": "O 90%; stretches Mo–O and Mn–O"}], "optical_modes_by_where_symmetry_allows_them": {"Raman": "13E2", "Raman and infrared": "9A1 + 12E1", "neither Raman nor infrared": "3A2 + 10B1 + 3B2"}, "mean_electronic_permittivity_in_PBEsol": null}, "ground_state": {"method": "r²SCAN+U", "program": "dft", "energy_above_hull_meV_per_atom": 72, "magnetic_order": "antiferromagnetic"}, "notes_on_the_results": {"notes": ["By the unsettled areas, the line of largest area, at 785 cm⁻¹ and of symmetry A1, has an efficiency of 10647 × 10⁻⁹ per cm and steradian, and 25% of the area of all the transverse lines. Together, they have 41906 × 10⁻⁹ per cm and steradian.", "In the vibration at 785 cm⁻¹, with the largest move of an atom taken as 0.1 Å, the first-order changes of length include −0.02 to +0.08 Å for Mo–O (1.96 to 2.16 Å long, and changing most at 1.96) and −0.10 to 0.00 Å for Mn–O (2.03 to 2.22 Å long, and changing most at 2.11).", "For the three strongest lines by the unsettled areas, the sites with at least 15% of the kinetic energy are: O3 (88%) in the A1 line at 785 cm⁻¹; O4 (76%) and O3 (15%) in the A1 line at 446 cm⁻¹; Mo (68%) in the E2 line at 62 cm⁻¹. An element's sites are numbered in the structure's order.", "With a least direct gap of only 0.95 eV in PBEsol, the Raman strengths are rough, and in our test a gap of 1.2 eV gave ZnO the wrong strongest line. They grow fast as a gap narrows, so any error in the gap shows in them, and a laser of 2.33 eV that is near the real gap, or above it, gives other strengths, by resonance.", "A separate calculation of its harmonic spectrum, by frozen waves, found no imaginary mode at its own wavevectors.", "The remaining notes are on the crystal's structure and ground state.", "Started from a learned potential's guess instead, DFT relaxes the crystal into another form, with space group P6_3mc and 12.45 Å³ per atom, which is 16 meV per atom lower, and which the energy above the hull doesn't count."]}, "run_times": {"this_property": ["r²SCAN+U finite-difference Γ-point phonons with their ground state (26 atoms, 75 k-points, spin-polarised): 29 min on 16 vCPUs (AMD EPYC).", "PBEsol single point, 3 runs (26 atoms, spin-polarised): from 14 s (48 k-points) to 43 s (75 k-points) on 4 vCPUs (Intel Xeon), summing to 84 s.", "PBEsol single point (26 atoms, 196 k-points, spin-polarised): 10 s on 16 vCPUs (AMD EPYC).", "PBEsol DFPT Raman tensors and χ⁽²⁾ with their ground state (26 atoms, 48 k-points, 144-point k-mesh for the field's response in a reduced basis, spin-polarised): 59 min on 16 vCPUs (Intel Xeon).", "PBEsol DFPT permittivity and Born charges with their ground state (26 atoms, 75 k-points, further k-points of its own for the field's response, spin-polarised): 60 s on 16 vCPUs (Intel Xeon).", "PBEsol single point with band energies, 2 runs (26 atoms, 196 k-points, spin-polarised): 20 s (bands at 51 k-points) and 22 s (bands at 81 k-points) on 16 vCPUs (AMD EPYC).", "Together these used 24 vCPU-hours."]}}